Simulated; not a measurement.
{"subject": "Segregation of Si in place of Rh to the Σ5 (310)[001] symmetric tilt boundary of RhAl (CsCl type)", "series": ["Guests in place of Rh at the Σ5 (310)[001] symmetric tilt boundary of RhAl (CsCl type), in which the guest changes", "Si in place of Rh at the grain boundaries of RhAl (CsCl type), in which the boundary changes"], "method": "Plane-wave PAW r²SCAN, at a cutoff of 450 eV, with no spin–orbit coupling, zero-point energy or entropy. The periodic cell has 156 sites and one guest for every 0.84 nm² of the boundary, 8.9 Å from its images. Its size is fixed, and its second boundary, whose atoms are held, is 12.7 Å away. The learned potential PET-MAD proposed forms at the boundary from 34 starts. r²SCAN relaxed 4 of those forms, mostly the likeliest to be lowest. The perfect crystal, in a cell of 128 sites, was searched likewise. Throughout, the perfect crystal included, the guest replaces one Rh atom. It may prefer another sort of site, which isn't compared here. A guest beside a vacancy wasn't tried, and a large one may lie lower there. Relaxations ran to 0.015 eV/Å, looser than the program's default, on 5 k-points with a Gaussian smearing of 0.25 eV. Each energy is a single point on 27 k-points, at a smearing of 0.15 eV, with a search for lower electronic states, extrapolated to no smearing. In those the program solves a few k-points and interpolates to the rest, which isn't its default, and the search's trials take a coarser mesh. The other cells' meshes are about as dense. The other methods are such single points on r²SCAN's lowest structures, scaled to their own volume of RhAl: PBEsol (360 eV, lengths × 0.9977) and RPBE (360 eV, lengths × 1.0142). Neighbours are an element's atoms up to 1.25 times as far as its nearest. A segregation energy is a form's energy less that of the guest's lowest form in the perfect crystal, so a negative one means that the boundary binds it. Whether the guest would dissolve or precipitate isn't tested.", "known_errors": "In our tests on 6 cases in conducting compounds, twice the area moved the lowest segregation energy by 0.03 eV on average (3% of the mean size, and at most 0.05 eV), and the change in the work of separation by 0.02 eV on average (2% of the mean size, and at most 0.03 eV). Harder searches on other potentials found a form over 0.05 eV lower, in the bulk or at the boundary, in 1 of 20 random cases, and on the faces in 1 of 20. The wider cells were of NiAl, RuAl and TiN, the searches were in those, ZrN and TaN, and neither had a silicide or an antisite.", "lab_check": "Too few measurements could be compared to pass or fail our segregation energies in conducting compounds. Against the only one, a loosely measured free energy in NiAl, r²SCAN bound the guest too strongly, by 438% of the measured size.", "clean_boundary": {"method": "r²SCAN", "crystal": "CsCl type", "sigma": 5, "disorientation_deg": 36.87, "energy_J_m2": 1.503, "excess_volume_A": 0.47, "work_of_separation_J_m2": 3.5, "roomiest_hole_radius_A": 2.24, "roomiest_hole_radius_in_the_bulk_A": 1.67, "repeat_in_coincidence_cells": 1, "found_by": "A search of 1,000 trials on interatomic potentials, ranked by the learned PET-MAD, varied the grains' slide, the boundary's number of atoms and its repeat, at the crystal's composition. r²SCAN relaxed the lowest candidates, and this is the lowest of those that ended soundly, or the simplest that ties with it."}, "in_the_perfect_crystal": [{"form": "in place of Rh", "r²SCAN": {"site_without_the_guest": {"neighbours": "8 Al at a mean 2.58 Å and 6 Rh at a mean 2.98 Å", "Voronoi_volume_A3": 13.2}, "guest_to_neighbours_A": {"Al": [2.61, 2.61, 2.61, 2.61, 2.61, 2.61, 2.61, 2.62], "Rh": [2.95, 2.95, 2.96, 2.97, 2.97, 2.98]}, "guest_Voronoi_volume_A3": 13.5, "largest_move_of_the_host_A": 0.04, "guest_Bader_charge_e": -1.26}}], "at_the_boundary": [{"form": "off its site, on the plane, with one Rh site left empty 2.0 Å away", "such_places_per_nm2": 7.13, "r²SCAN": {"site_without_the_guest": {"neighbours": "6 Al at a mean 2.56 Å and 5 Rh at a mean 2.87 Å", "Voronoi_volume_A3": 14.3}, "guest_off_that_site_A": 2.02, "guest_to_neighbours_A": {"Rh": [2.24, 2.27, 2.35, 2.4, 2.6], "Al": [2.4, 2.52, 2.88]}, "guest_Voronoi_volume_A3": 13.4, "largest_move_of_the_host_A": 0.37, "guest_Bader_charge_e": 0.37, "segregation_energy_eV": -2.6}}, {"form": "off its site, on the plane, with one Rh site (the roomiest) left empty 2.3 Å away", "such_places_per_nm2": 3.56, "r²SCAN": {"site_without_the_guest": {"neighbours": "8 Al at a mean 2.66 Å and 6 Rh at a mean 3.14 Å", "Voronoi_volume_A3": 15.0}, "guest_off_that_site_A": 2.3, "guest_to_neighbours_A": {"Rh": [2.28, 2.28, 2.35, 2.39, 2.39], "Al": [2.43, 2.43]}, "guest_Voronoi_volume_A3": 13.8, "largest_move_of_the_host_A": 0.37, "guest_Bader_charge_e": 0.39, "segregation_energy_eV": -2.37}}, {"form": "in place of Rh, 2.1 Å from the plane", "such_places_per_nm2": 7.13, "r²SCAN": {"site_without_the_guest": {"neighbours": "8 Al at a mean 2.61 Å and 5 Rh at a mean 2.98 Å", "Voronoi_volume_A3": 13.9}, "guest_off_that_site_A": 0.31, "guest_to_neighbours_A": {"Rh": [2.42, 2.63, 2.99], "Al": [2.56, 2.63, 2.69, 2.7, 2.71, 2.71, 2.81, 2.85]}, "guest_Voronoi_volume_A3": 14.5, "largest_move_of_the_host_A": 0.23, "guest_Bader_charge_e": -0.79, "segregation_energy_eV": -0.94}}, {"form": "in place of Rh, 3.1 Å from the plane (the tightest site)", "such_places_per_nm2": 7.13, "r²SCAN": {"site_without_the_guest": {"neighbours": "8 Al at a mean 2.58 Å and 6 Rh at a mean 3.01 Å", "Voronoi_volume_A3": 13.3}, "guest_to_neighbours_A": {"Al": [2.52, 2.53, 2.61, 2.62, 2.7, 2.71, 2.71, 2.72], "Rh": [2.56, 2.74, 2.9, 2.94]}, "guest_Voronoi_volume_A3": 13.5, "largest_move_of_the_host_A": 0.17, "guest_Bader_charge_e": -1.12, "segregation_energy_eV": -0.57}}], "lowest_form": {"segregation_energy_eV": {"r²SCAN": -2.6, "PBEsol": -2.39, "RPBE": -2.28}, "agreement": "The methods agree on the sign. In r²SCAN, PBEsol and RPBE the boundary binds the guest. They span 0.32 eV, or 12% of the largest."}, "cohesion": {"method": "The cell is parted at a weak cut, though not the weakest, by 13 Å of vacuum, with a dipole correction, and relaxed. The change in the work of separation is the guest's energy on the faces less that in its lowest form at the boundary (Rice and Wang's measure), so a positive one strengthens it and a negative one embrittles it. This is ideal brittle parting, with no plasticity, and it matters only as far as the guest gathers there. r²SCAN relaxed 3 of the potential's forms on the faces.", "lab_check": "Too few measurements could be compared to pass or fail our changes to cohesion in conducting compounds. r²SCAN had the right sign for 0 of 2 guests that mechanical tests find to strengthen NiAl's boundaries, or for 2 of 2 with the guest left where the cut finds it. No other compound was checked.", "with_the_guest_in_its_lowest_form_on_or_just_under_either_face": {"form": "in place of Rh, 0.1 Å beyond the outermost plane of a face that ends in Rh", "r²SCAN": {"site_without_the_guest": {"neighbours": "4 Al at a mean 2.46 Å and 3 Rh at a mean 2.92 Å"}, "guest_to_neighbours_A": {"Al": [2.58, 2.58, 2.62, 2.62], "Rh": [2.69, 2.69, 2.91]}, "largest_move_of_the_host_A": 0.3, "guest_Bader_charge_e": -0.99, "change_in_work_function_eV": 0.44, "segregation_energy_eV": -3.61}, "change_in_work_of_separation_eV_per_guest": {"r²SCAN": -1.01, "PBEsol": -1.06, "RPBE": -0.78}, "at_this_coverage": {"r²SCAN": {"J_m2": -0.19, "percent_of_the_clean_work": -5.5}}, "agreement": "The methods agree on the sign. In r²SCAN, PBEsol and RPBE it lowers the work of this parting, which may not be the easiest. They span 0.28 eV, or 26% of the largest."}, "with_the_guest_left_where_that_cut_finds_it": "the same form"}, "structure": {"about": "The lowest form at the boundary, relaxed in r²SCAN, in Å, from the guest outwards. The boundary is normal to z.", "cell": [[8.936, 0.0, 0.0], [0.0, 9.419, 0.0], [0.0, 0.0, 25.427]], "atoms": "Si 0.00 0.00 0.00; Rh 1.43 1.01 1.39; Rh -1.68 0.90 -1.24; Rh -1.56 0.97 1.47; Al -0.21 -1.06 -2.14; Rh 1.33 -2.00 0.15; Al -0.11 -0.99 2.32; Rh -1.61 -2.03 0.13; Al -0.12 2.88 0.13; Al -0.11 1.81 -2.88; Al 2.79 -0.95 -1.83; Al 2.90 -0.95 2.11; Al -0.08 1.88 3.23; Al -3.18 -1.01 -1.86; Al -3.10 -0.95 2.10; Al -0.17 -3.78 -1.18; Al 2.83 2.83 0.13; Al -0.13 -3.76 1.45; Rh 1.33 -0.07 -3.90; Al -3.09 2.78 0.15; Rh -1.68 -0.07 -3.93; Rh 1.34 -2.83 -2.96; Al 2.76 1.80 -2.84; Rh 1.40 -0.05 4.17; Rh 1.32 3.73 -1.95; Rh -1.68 -2.88 -2.98; Rh -1.60 -0.04 4.18; Rh -1.66 3.70 -1.94; Rh 1.39 -2.82 3.22; Rh 4.30 0.92 -1.16; Rh 1.39 3.76 2.23; Rh -1.61 -2.82 3.24; Rh -1.60 3.76 2.24; Rh 4.38 0.99 1.44; Al -3.20 1.84 -2.97; Al 2.91 1.88 3.25; Rh 4.32 -2.06 0.12; Al 2.81 -3.79 -1.17; Al -3.10 1.87 3.24; Al 2.89 -3.77 1.45; Al -3.09 -3.76 1.45; Al -3.15 -3.81 -1.17; Al -0.16 -1.95 -4.86; Al -0.11 -1.92 5.12; Rh 1.33 2.74 -4.81; Rh 4.28 -0.08 -3.89; Rh -1.65 2.74 -4.83; Al -0.16 0.85 -5.76; Al 2.82 -1.94 -4.84; Rh 4.30 -2.86 -2.95; Rh 1.38 2.78 5.12; Rh 4.29 3.71 -1.93; Al -0.16 4.61 -3.85; Rh -1.60 2.78 5.12; Rh 4.36 -0.05 4.18; Al -3.16 -1.94 -4.84; Al -0.11 0.88 6.04; Rh 4.36 -2.81 3.23; Al 2.87 -1.92 5.11; Rh 4.37 3.76 2.24; Al -0.11 4.65 4.13; Al -3.10 -1.91 5.12; Al 2.82 0.85 -5.76; Al -3.16 0.86 -5.77; Al 2.82 4.61 -3.84; Al 2.87 0.88 6.05; Al -3.16 4.60 -3.85; Al -3.10 0.88 6.05; Al 2.87 4.65 4.13; Rh 1.33 -1.04 -6.74; Al -3.09 4.65 4.14; Rh -1.65 -1.03 -6.73; Rh 4.29 2.75 -4.83; Rh 1.33 -3.86 -5.74; Rh -1.65 -3.86 -5.75; Rh 1.37 -1.01 7.00; Rh -1.61 -1.01 7.00; Rh 1.37 -3.82 6.02; Rh 4.36 2.78 5.13; Rh -1.61 -3.83 6.03; Al -0.16 3.68 -6.71; Al -0.12 3.71 7.00; Rh 1.33 1.79 -7.63; Rh -1.65 1.79 -7.63; Rh 4.30 -1.03 -6.73; Rh 4.30 -3.85 -5.74; Al 2.81 3.69 -6.71; Al -0.16 -2.95 -7.64; Rh 1.37 1.81 7.91; Al -3.14 3.68 -6.71; Rh -1.61 1.81 7.91; Rh 4.35 -1.01 7.01; Rh 4.35 -3.82 6.03; Al 2.86 3.71 7.00; Al -0.12 -2.92 7.92; Al -3.10 3.71 7.00; Al -0.15 -0.08 -8.62; Al 2.82 -2.95 -7.64; Al -3.13 -2.95 -7.64; Al -0.13 -0.07 8.90; Al 2.85 -2.92 7.92; Rh 4.31 1.79 -7.64; Al -3.10 -2.92 7.92; Al 2.83 -0.08 -8.62; Al -3.13 -0.08 -8.62; Rh 4.34 1.81 7.92; Al 2.85 -0.07 8.90; Al -3.11 -0.07 8.90; Rh 1.34 4.62 -8.56; Rh 1.34 -2.04 -9.53; Rh -1.64 4.62 -8.56; Rh -1.64 -2.04 -9.52; Al -0.15 2.72 -9.53; Rh 1.36 4.64 8.84; Rh 1.36 -2.03 9.80; Rh -1.62 4.64 8.85; Rh -1.62 -2.03 9.80; Al -0.13 2.73 9.81; Al 2.83 2.72 -9.53; Al -3.13 2.72 -9.53; Al 2.84 2.73 9.81; Rh 1.34 0.82 -10.50; Rh 4.31 4.63 -8.56; Al -3.11 2.73 9.81; Rh 4.32 -2.04 -9.52; Rh -1.63 0.82 -10.50; Rh 4.34 4.64 8.85; Rh 1.35 0.83 10.78; Rh 4.33 -2.03 9.80; Rh -1.63 0.83 10.78; Al -0.14 -1.07 -11.27; Al -0.14 -3.90 -10.64; Rh 4.32 0.82 -10.50; Al -0.14 -3.90 10.92; Al -0.14 -1.07 11.55; Rh 4.33 0.83 10.79; Al 2.84 -1.07 -11.27; Al 2.84 -3.90 -10.64; Al -3.12 -1.07 -11.27; Al -3.12 -3.90 -10.64; Rh 1.35 3.61 -11.28; Al 2.84 -3.90 10.92; Al 2.84 -1.07 11.55; Rh -1.63 3.61 -11.28; Al -3.12 -3.90 10.92; Al -3.12 -1.07 11.55; Rh 1.35 3.61 11.56; Rh -1.63 3.61 11.56; Rh 4.33 3.61 -11.28; Al -0.14 1.78 -12.57; Rh 4.33 3.61 11.56; Rh 1.35 -2.78 -12.57; Rh -1.63 -2.78 -12.57; Al 2.84 1.78 -12.57; Al -3.12 1.78 -12.57; Rh 4.33 -2.78 -12.57"}, "run_times": ["relaxations with the learned potential PET-MAD, which propose the guest's sites, 3 runs (128 to 156 atoms): 100 to 176 s each on 16 vCPUs (AMD EPYC).", "r²SCAN relaxation, 8 runs (128 to 156 atoms): 104 to 435 s each on 8 vCPUs (AMD EPYC, Intel Xeon).", "r²SCAN single point, with a search for lower electronic states, in the DFT code (128 atoms): 32 s on one H100.", "r²SCAN single point, with a search for lower electronic states, in the DFT code, 6 runs (128 to 156 atoms): 195 to 1,532 s each on 16 vCPUs (AMD EPYC, Intel Xeon).", "PBEsol stresses of the perfect crystal, for its lattice, in the DFT code (2 atoms): 10 s on 16 vCPUs (AMD EPYC).", "PBEsol single point, with a search for lower electronic states, in the DFT code (128 atoms): 81 s on 16 vCPUs (AMD EPYC).", "PBEsol single point, with a search for lower electronic states, in the DFT code (128 atoms): 21 s on one H100.", "RPBE stresses of the perfect crystal, for its lattice, in the DFT code (2 atoms): 8 s on 16 vCPUs (AMD EPYC).", "RPBE single point, with a search for lower electronic states, in the DFT code (128 atoms): 280 s on 16 vCPUs (Intel Xeon).", "RPBE single point, with a search for lower electronic states, in the DFT code, 5 runs (128 to 156 atoms): 17 to 36 s each on one H200.", "PBEsol single point, with a search for lower electronic states, in the DFT code, 4 runs (156 atoms): 23 to 37 s each on one H200.", "r²SCAN relaxation, 2 runs (156 atoms): 18 to 21 s each on one H200.", "r²SCAN relaxation, 3 runs (156 atoms): 273 to 373 s each on 16 vCPUs (AMD EPYC, Intel Xeon).", "r²SCAN single point, with a search for lower electronic states, in the DFT code, 2 runs (156 atoms): 58 to 64 s each on one H200."]}